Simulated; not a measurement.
{"formula": "LiAsF6", "space_group": "R-3", "property": "Seebeck coefficient against doping and temperature", "of": {"carriers": "holes"}, "method": {"name": "Boltzmann equation at a constant relaxation time, on r²SCAN's bands with spin–orbit coupling", "program": "The DFT code and BoltzTraP2 26.3.1", "known_error": "In our only tests with gaps over 1 eV in r²SCAN, on three oxides and TiCoSb, whose gaps reach 2.2 eV, it fell short of all 14 measured coefficients, typically by a third."}, "notes": ["BoltzTraP2 interpolated the bands from 101 k-points that symmetry leaves distinct, and misses further points near the edges by about 1 meV.", "Each mass is that of one parabolic band with as many holes and the same conductivity or Seebeck coefficient.", "The values without an axis are for grains of all orientations side by side.", "While one sign of carrier conducts, the coefficient depends on how the relaxation time changes with energy, and not on its length. The second set of values has scattering in proportion to the density of states, which in doped crystals missed measurements by more, nearly always falling short, and sometimes had the wrong sign.", "Doping only moves the Fermi level in the static crystal's bands, which is crude at 10²¹ per cm³. Phonon drag and polarons are left out, and whether the crystal can be so doped or so heated isn't calculated.", "The remaining notes are on the crystal's structure and ground state.", "The gap of a halide in r²SCAN is typically 25 to 35% too narrow, by our tests."], "caution": "Some of these results are doubtful; see the notes after them.", "structure": {"cell": {"a": 4.943, "c": 13.069}, "sites": [["Li", "3a", 0, 0, 0], ["As", "3b", 0, 0, 0.5], ["F", "18f", 0.0289, 0.4009, 0.2435]], "relaxed_in": "r²SCAN", "starting_structure": "a calculated one from the Materials Project"}, "values": {"net_doping_per_cm3": [1e+18, 1e+19, 1e+20, 1e+21], "seebeck_coefficient_microvolt_per_K": {"300 K": [911, 712, 514, 314], "600 K": [947, 748, 550, 351], "900 K": [967, 770, 571, 372]}, "seebeck_coefficient_with_scattering_by_density_of_states_microvolt_per_K": {"300 K": [906, 708, 510, 312], "600 K": [994, 796, 598, 400], "900 K": [1035, 838, 640, 442]}, "seebeck_coefficient_by_axis_microvolt_per_K": {"a": {"300 K": [914, 716, 517, 318], "600 K": [956, 758, 560, 361], "900 K": [978, 780, 582, 383]}, "c": {"300 K": [904, 706, 507, 308], "600 K": [925, 726, 528, 328], "900 K": [937, 740, 542, 343]}}, "conductivity_over_relaxation_time_1e18_per_ohm_m_s": {"300 K": [0.00094, 0.0094, 0.094, 0.92], "600 K": [0.0006, 0.006, 0.06, 0.59], "900 K": [0.00046, 0.0047, 0.046, 0.46]}, "conductivity_over_relaxation_time_by_axis_1e18_per_ohm_m_s": {"a": {"300 K": [0.00093, 0.0093, 0.093, 0.92], "600 K": [0.00063, 0.0063, 0.063, 0.62], "900 K": [0.00051, 0.0051, 0.051, 0.51]}, "c": {"300 K": [0.00095, 0.0095, 0.094, 0.93], "600 K": [0.00055, 0.0055, 0.055, 0.54], "900 K": [0.00037, 0.0037, 0.037, 0.37]}}, "fermi_level_below_the_valence_band_top_eV": {"300 K": [-0.23, -0.17, -0.11, -0.05], "600 K": [-0.5, -0.38, -0.26, -0.14], "900 K": [-0.78, -0.6, -0.42, -0.24]}, "conductivity_mass_in_electron_masses": {"300 K": [30, 30, 30, 31], "600 K": [47, 47, 47, 47], "900 K": [61, 61, 61, 61]}, "seebeck_mass_in_electron_masses": {"300 K": [25, 25, 25, 25], "600 K": [17, 17, 17, 16], "900 K": [13, 13, 13, 13]}, "highest_power_factor_over_relaxation_time_1e10_W_per_m_K2_s": {"300 K": 9.1, "600 K": 7.3, "900 K": 6.4}, "doping_at_that_power_factor_per_cm3": {"300 K": 1e+21, "600 K": 1e+21, "900 K": 1e+21}, "seebeck_coefficient_at_that_power_factor_microvolt_per_K": {"300 K": 314, "600 K": 351, "900 K": 372}, "gap_of_these_bands_eV": 6.73}, "ground_state": {"method": "r²SCAN", "program": "dft", "energy_above_hull_meV_per_atom": 0, "magnetic_order": "none"}, "notes_on_the_results": {"notes": ["The holes are so heavy that they may hop rather than move in bands, which the calculation assumes.", "The bands have a gap of 6.73 eV, against a gap of 6.73 eV without spin–orbit coupling.", "Within 0.3 eV of their top, the valence bands have maxima at Γ (one valley), at Γ (one valley, 0.02 eV lower) and at a point near k = (0.34, 0.26, 0.33) (2 valleys, 0.11 eV lower). Here k is in the reciprocal axes of the conventional cell. Valleys with a barrier of under 15 meV between them count as one.", "The highest power factor is sought among the dopings of 10¹⁷ to 10²¹ per cm³ that give the coefficient the carriers' own sign, and leave the Fermi level within 0.5 eV of the gap. At 300, 600 and 900 K it is still rising at one of those limits."]}, "run_times": {"this_property": ["r²SCAN+SOC single point with band energies, 2 runs (8 atoms, 100 k-points): 6 s (bands at 74 k-points) and 6 s (bands at 51 k-points) on 16 vCPUs (AMD EPYC).", "BoltzTraP2, band interpolation and Boltzmann transport (8 atoms, 10 bands, 101 irreducible k-points): 9 s on 4 vCPUs (AMD EPYC).", "BoltzTraP2, band interpolation and search for valleys (8 atoms, 10 bands, 101 irreducible k-points): 2 s on 4 vCPUs (AMD EPYC).", "Together these used 3.9 vCPU-minutes."]}}